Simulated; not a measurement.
{"formula": "Ti4Mo3Zn", "space_group": "Pmmm", "property": "relaxed structure and formation energy", "method": {"name": "r²SCAN", "program": "dft", "known_error": "On alloys and other crystals with few anions or none in our tests, it missed measured formation enthalpies by 0.05 eV per atom and volumes by 1.5% on average. Its competing phases and elements may have used any of our builds. Put on one zero, their energies agreed within 0.13 meV per atom in nine of ten, but about one magnetic run in fifty ended in another state."}, "notes": ["A learned potential took the relaxation's first steps, and DFT finished it. No distortion of lower symmetry was looked for, except any that an order of spins or orbitals brings, so the crystal may be unstable against one.", "The hull is built from a list of measured and predicted phases of these elements, in the same method. Most of those were relaxed by a learned potential and then loosely by DFT, which in a few left the potential's cell as it was.", "In our tests the cohesive energies of 22 transition metals missed by 0.4 eV per atom on average, and a compound carries its elements' errors in proportion.", "The states at the Fermi level are averaged over about 0.1 eV.", "A label such as Ti1 counts that element's sites, in the structure's order.", "The formation energy is relative to ω-Ti (lower in r²SCAN than its usual form), bcc Mo and hcp Zn.", "Our list of phases has no other structure of this formula, so none was compared."], "structure": {"cell": {"a": 3.199, "b": 4.536, "c": 8.625}, "sites": [["Ti", "1a", 0, 0, 0], ["Ti", "1c", 0, 0, 0.5], ["Ti", "2r", 0, 0.5, 0.2397], ["Mo", "1f", 0.5, 0.5, 0], ["Mo", "2s", 0.5, 0, 0.2563], ["Zn", "1h", 0.5, 0.5, 0.5]], "relaxed_in": "r²SCAN", "before_relaxation": {"source": "a calculated one from the Alexandria database", "space_group": "Pmmm", "cell": {"a": 3.22, "b": 4.525, "c": 8.688}, "sites": [["Ti", "1a", 0, 0, 0], ["Ti", "1c", 0, 0, 0.5], ["Ti", "2r", 0, 0.5, 0.2406], ["Mo", "1f", 0.5, 0.5, 0], ["Mo", "2s", 0.5, 0, 0.2556], ["Zn", "1h", 0.5, 0.5, 0.5]]}}, "values": {"formation_energy_eV_per_atom": -0.11, "energy_above_hull_meV_per_atom": 55, "cohesive_energy_eV_per_atom": 4.75, "band_gap_eV": 0.0, "states_at_fermi_level_per_eV_per_atom": 1.09, "unenhanced_sommerfeld_coefficient_mJ_per_K2_per_mol_of_atoms": 2.56, "density_g_per_cm3": 7.23, "volume_Å3_per_atom": 15.65, "magnetic_order": "none", "dimensions_of_bonding": 3, "is_polar": false, "nearest_neighbours_Å": {"Ti–Mo": 2.61, "Ti–Zn": 2.76}, "neighbours": {"Ti1": "8 Mo (4 at 2.73 and 4 at 2.78 Å) and 6 Ti (4 at 3.07 and 2 at 3.20 Å)", "Ti2": "4 Mo at 2.64 Å, 4 Zn at 2.78 Å and 6 Ti (4 at 3.19 and 2 at 3.20 Å)", "Ti3": "6 Mo (2 at 2.61 and 4 at 2.78 Å), 2 Zn at 2.76 Å and 6 Ti (2 at 3.07, 2 at 3.19 and 2 at 3.20 Å)", "Mo1": "8 Ti (4 at 2.61 and 4 at 2.78 Å) and 6 Mo (4 at 3.17 and 2 at 3.20 Å)", "Mo2": "8 Ti (2 at 2.64, 2 at 2.73 and 4 at 2.78 Å), 2 Zn at 3.09 Å and 4 Mo (2 at 3.17 and 2 at 3.20 Å)", "Zn": "8 Ti (4 at 2.76 and 4 at 2.78 Å), 4 Mo at 3.09 Å and 2 Zn at 3.20 Å"}, "lowest_mixture_of_other_formulas": [{"formula": "Ti2MoZn", "space_group": "P4/mmm", "share_of_atoms": 0.5, "formation_energy_eV_per_atom": -0.214, "structure_is_from": "OQMD"}, {"formula": "Ti3Mo2", "space_group": "R-3m", "share_of_atoms": 0.312, "formation_energy_eV_per_atom": -0.101, "structure_is_by_analogy": true}, {"formula": "TiMo2", "space_group": "I4/mmm", "share_of_atoms": 0.188, "formation_energy_eV_per_atom": -0.147, "structure_is_from": "OQMD"}], "energy_above_that_mixture_meV_per_atom": 55}, "notes_on_the_results": {"notes": ["No lower state came from starting with parallel or opposed spins."]}, "run_times": {"relaxation_and_ground_state": ["The learned potential PET-MAD, first guess at the structure, which DFT may not use (8 atoms): 15 s on 4 vCPUs (Intel Xeon).", "r²SCAN single point, 19 runs (8 atoms): from 10 s (240 k-points, light settings) to 30 s (240 k-points, spin-polarised, light settings) on 4 vCPUs (AMD EPYC), summing to 6.0 min.", "r²SCAN single point, 4 runs (16 atoms, spin-polarised, light settings): from 13 s (120 k-points) to 20 s (144 k-points) on 16 vCPUs (AMD EPYC), summing to 62 s.", "r²SCAN relaxation, 2 runs (8 atoms): 9 s (288 k-points, 7 steps) and 14 s (720 k-points, 5 steps) on 16 vCPUs (AMD EPYC).", "r²SCAN single point with band energies (8 atoms, 378 k-points, bands at 318 k-points): 9 s on 16 vCPUs (AMD EPYC).", "Together these used 50 vCPU-minutes."]}}